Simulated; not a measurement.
{"formula": "Nb8Ge", "space_group": "Fmmm", "property": "phonon-limited electrical resistivity", "method": {"name": "Harmonic phonons and their coupling to the electrons by linear response in r²SCAN, without spin–orbit coupling, and then the Boltzmann equation, whose result our own script scales to the converged plasma energy", "program": "dft", "known_error": "In our tests it gave 0.35 to 1.6 times the measured resistivities of 37 compounds, and typically 0.85 times."}, "notes": ["The mesh of phonons stands for a supercell 14 Å wide. The electrons' smearing of 0.4 eV, with which the phonons were calculated, can hide a weak charge-density wave. For the sums over the Fermi surface, the phonons and their coupling were interpolated onto a much denser mesh.", "The resistivity that is given without an axis is the inverse of the conductivity's mean over directions, the mean free path is a mean too, and the plasma energy a root mean square.", "In our tests on 20 superconductors, λ in r²SCAN was typically 1.5 times the value inferred from experiment."], "caution": "Some of these results are doubtful; see the notes after them.", "structure": {"cell": {"a": 4.63, "b": 9.849, "c": 13.966}, "sites": [["Nb", "8h", 0, 0.3302, 0], ["Nb", "8i", 0, 0, 0.3376], ["Nb", "16m", 0, 0.1649, 0.1651], ["Ge", "4a", 0, 0, 0]], "relaxed_in": "r²SCAN", "starting_structure": "a calculated one from the Alexandria database"}, "values": {"resistivity_300K_microohm_cm": 77, "resistivity_by_axis_300K_microohm_cm": {"a": 62, "b": 70, "c": 120}, "resistivity_rise_300K_percent_per_K": 0.36, "resistivity_77K_microohm_cm": 13, "resistivity_of_8nm_wire_along_best_of_three_axes_300K_microohm_cm": 73, "current_weighted_mean_free_path_300K_nm": 2.0, "drude_lifetime_300K_fs": 5.0, "electronic_thermal_conductivity_by_wiedemann_franz_300K_W_per_m_K": 9.5, "plasma_energy_eV": 3.6, "plasma_energy_by_axis_eV": {"a": 4.0, "b": 3.7, "c": 2.8}, "root_mean_square_fermi_speed_1e6_m_per_s": 0.34, "states_of_both_spins_at_fermi_level_per_eV_per_atom": 0.76, "electron_phonon_coupling_lambda": 0.83, "transport_electron_phonon_coupling": 0.82, "phonon_energy_below_which_half_of_the_transport_coupling_lies_meV": 15, "phonon_energy_below_which_half_of_the_resistivity_at_77K_lies_meV": 12}, "ground_state": {"method": "r²SCAN", "program": "dft", "energy_above_hull_meV_per_atom": 95, "magnetic_order": "none"}, "notes_on_the_results": {"notes": ["The density of states is averaged over much less than 0.1 eV, and a mean over that range differs from it.", "In μΩ cm, the resistivity is 1207 times the transport coupling, λ_tr, over the square of the plasma energy in eV, times 0.96 for how fully 300 K excites the phonons, and times 1.02 for the rest: the current favours the states that scatter least, and the bands change within kT of the Fermi level. The rise with temperature and the value at 77 K are by Ziman's formula, which at 77 K lay 10 to 80% above the full Boltzmann equation in our tests.", "The mean free path is so short that a real crystal's resistivity would begin to saturate, below the value given. The wire is a square one along a, the best of three directions at right angles, whose walls scatter every electron diffusely. Wires in other directions may differ: in our two tests on cubic metals, they gave up to 7% more in NiAl, and about twice as much in ReO₃.", "The mean free path isn't scaled to the converged plasma energy, and its convergence with the mesh for the Fermi surface wasn't checked. With an eighth of the points on the mesh for the Fermi surface, the resistivity comes out within 1%, and the wire's differs by 1%. The full mesh's density of states is within 3% of the converged one. The phonons' own mesh wasn't refined. At q = (0, 0, 1), q = (0, 1, 1), q = (0.5, 0.5, 0.5) and q = (0.5, 0.5, 1.5) in the reciprocal axes of the cell that is given, where a distortion would double the primitive cell, the phonons are merely interpolated, so an instability there could be missed."]}, "run_times": {"this_property": ["r²SCAN single point, 2 runs (9 atoms): 3 s (75 k-points) and 13 s (648 k-points) on 4 vCPUs (AMD EPYC).", "r²SCAN relaxation (9 atoms, 240 k-points, 5 steps): 4 s on 16 vCPUs (AMD EPYC).", "r²SCAN DFPT electron–phonon coupling with its ground state, Boltzmann resistivity and Eliashberg equations (9 atoms, 96 k-points, 12-point q-mesh, 2,592-point fine k- and q-mesh): 40 min on 60 vCPUs (AMD EPYC).", "Together these used 40 vCPU-hours."]}}